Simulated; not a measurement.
{"formula": "Sb2S3", "space_group": "C2/m", "property": "point defect", "of": {"defect": "Sb vacancy", "site": ["Sb", "4i", 0.1284, 0, 0.4894]}, "method": {"name": "HSE06 supercell at one k-point, with the atoms held where r²SCAN+rVV10 left them after a search in PBEsol, and corrected for its size", "program": "VASP 6.6.1, with our DFT code for the band gap and the permittivities, and pydefect 0.10.1 for the correction"}, "notes": ["Charges from +1 to −3 were calculated, in a supercell of 50 atoms whose images lie 11.2 Å apart. There, at one mean-value k-point, away from Γ, VASP relaxed 32 defect structures with PBEsol, and then, with r²SCAN+rVV10, the best at each charge that the defect held. A relaxation stops, often at its first step in the second functional, once it is predicted to gain under 4 meV more in the first or 8 meV in the second, and that gain is counted. One that runs out of steps may have up to 50 meV left. The size correction (after Kumagai and Oba) uses a static permittivity of 9 to 70 by axis. Of two sites it is on the one that is lowest at a charge of −3, by 0.10 eV in PBEsol. Its other charges were started only there, and on another site its levels may differ.", "At a charge of −1 or above, the vacancy's holes can bond the anions around it in many ways. So further starting structures brought those anions together, or moved one towards the empty site. The most promising new structures, if any, were also relaxed in r²SCAN+rVV10, and count where it finds them clearly lower. A still lower one isn't ruled out.", "Only the nearest neighbours are listed, so longer bonds may be left out.", "The remaining notes are on the crystal's structure and ground state.", "The gap in r²SCAN+rVV10 is typically 20 to 30% too narrow, by our tests."], "caution": "The crystal's structure or ground state is in some doubt; see the notes after the results.", "structure": {"cell": {"a": 13.762, "b": 3.805, "c": 11.176, "beta": 80.95}, "sites": [["Sb", "4i", 0.1284, 0, 0.4894], ["Sb", "4i", 0.2847, 0, 0.8319], ["S", "4i", 0.1342, 0, 1.0729], ["S", "4i", 0.2925, 0, 0.3682], ["S", "4i", 0.4263, 0, 0.6556]], "relaxed_in": "r²SCAN+rVV10", "starting_structure": "a guess, made by putting other elements into a known structure and scaling its cell"}, "values": {"host_band_gap_eV": 1.61, "stable_charges": [1, -3], "transition_levels": [{"charges": "+1/-3", "above_valence_band_eV": 0.8, "below_conduction_band_eV": 0.81}]}, "ground_state": {"method": "r²SCAN+rVV10", "program": "our DFT code", "energy_above_hull_meV_per_atom": 50, "magnetic_order": "none"}, "notes_on_the_results": {"notes": ["VASP then ran HSE06 on four of the defect's structures and on the perfect cell, with the atoms held. Those are the states that were stable in r²SCAN or might become so, and the hybrid hasn't tested any other charge. The valence-band top is the perfect cell's highest level, moved by r²SCAN's step from its k-point to the true top, and the gap of 1.6 eV is HSE06's by our DFT code. These values leave out spin–orbit coupling, which narrows the ground state's gap by 0.04 eV.", "As the Fermi level rises through the gap, the defect's charge goes from +1 to −3. (+1/−3) lies 0.80 eV above the valence-band top and 0.81 eV below the conduction-band bottom. It takes more than one electron at once (negative U), and there the charge 0 lies 0.80 eV higher by a hydrogen-like estimate, −1 lies 0.29 eV higher and −2 lies 0.71 eV higher by a hydrogen-like estimate.", "Counting from the valence-band top, the study from r²SCAN+rVV10's energies, in the same gap, has (+1/−3) at 0.73 eV.", "At a charge of −3, its 5 nearest S (at first 2.44 to 2.81 Å away) move by up to 0.3 Å outwards and 0.1 Å inwards. At a charge of +1, one S atom nearby moves 2.3 Å, into the empty site, and then has 2 S at 2.09 Å.", "The remaining notes are on the crystal's structure and ground state.", "The crystal's relaxation moved far from the starting structure.", "Started from a learned potential's guess instead, DFT relaxes the crystal into another form, with space group C2/m and 26.08 Å³ per atom, which is 12 meV per atom lower.", "The crystal lies 50 meV per atom above another structure of this formula, one from the Materials Project in space group Pnma."], "on_the_method": {"known_error": "This sort of defect wasn't checked systematically, but donors' levels deeper than 0.1 eV were 0.3 eV from measured ones on average, and anion vacancies' 0.5 eV."}}, "run_times": {"this_property": ["Our DFT code, r²SCAN single point, 2 runs (10 atoms): 7 s (36 k-points) and 14 s (144 k-points) on 4 vCPUs (AMD EPYC).", "Our DFT code, r²SCAN single point with band energies (10 atoms, 36 k-points, bands at 98 k-points): 6 s on 16 vCPUs (AMD EPYC).", "Our DFT code, r²SCAN single point with band energies, 2 runs (10 atoms, 36 k-points): 9 s (bands at 15 k-points) and 12 s (bands at 31 k-points) on 4 vCPUs (AMD EPYC).", "Our DFT code, HSE06 single point with band energies (10 atoms, 60 k-points, bands at 3 k-points): 2.5 min on 16 vCPUs (AMD EPYC).", "Our DFT code, r²SCAN single point with band energies (10 atoms, 96 k-points, bands at 4 k-points): 12 s on 4 vCPUs (Intel Xeon).", "Our DFT code, r²SCAN DFPT Γ-point phonons, permittivity and Born charges with their ground state (10 atoms, 96 k-points, further k-points of its own for the field's response): 47 s on 16 vCPUs (AMD EPYC).", "Our DFT code, r²SCAN DFPT Γ-point phonons with their ground state (10 atoms, 405 k-points): 82 s on 16 vCPUs (AMD EPYC).", "pydefect, finite-size charge corrections, 43 runs: 2 to 7 s each on 4 vCPUs, summing to 2.0 min.", "Its runs, timed or not, include those on the perfect crystal, and the semilocal search for the defect's structures."]}}